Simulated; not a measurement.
{"formula": "RhIr5B4", "space_group": "C2/m", "property": "surface energy and work function", "of": {"face": "(2 0 -1)", "terminations": ["IrB, with Ir at 0.79 Å beneath it as cut", "Rh, with IrB at 0.93 Å beneath it as cut"]}, "method": {"name": "r²SCAN on a slab", "program": "dft", "known_error": "In our r²SCAN tests, work functions were 0.2 eV too low on average and up to 0.7 (37 faces of 16 crystals), and five elements' mean surface energies within 21% of measurement; compounds' are untested."}, "notes": ["The surface stress is rough: in our test on one face of a metal, it went from 0.8 to 1.9 N/m with the mesh and the thickness.", "The cut breaks 13.6 Rh–B (2.23 to 2.31 Å), 13.6 Rh–Ir (2.84 to 2.85 Å), 9.1 Ir–B (2.05 Å) and 9.1 Ir–Ir (2.82 Å) bonds per nm², for the two new faces together.", "The slab's two sides differ, so its energy and stress are their means, and any pair of numbers is in the order of the terminations.", "The slab is bare and stoichiometric. A learned potential (PET-OMat) chose its cut and starting positions, from which r²SCAN relaxed it, with its middle held. A reconstruction may have been missed, and no other thickness was tried.", "The values leave out spin–orbit coupling."], "values": {"mean_surface_energy_J_per_m2": 2.78, "work_function_eV": [5.18, 4.89], "mean_tensile_surface_stress_averaged_over_directions_N_per_m": 3.2, "outer_atoms_move_out_from_slab_middle_A": [{"Ir": -0.03, "B": -0.15}, {"Rh": -0.28}]}, "structure": {"cell": {"a": 15.509, "b": 2.828, "c": 5.708, "beta": 111.32}, "sites": [["Rh", "2a", 0, 0, 0], ["Ir", "2c", 0, 0, 0.5], ["Ir", "4i", 0.3287, 0, 0.3323], ["Ir", "4i", 0.3292, 0, 0.8274], ["B", "4i", 0.1261, 0, 0.8758], ["B", "4i", 0.4324, 0, 0.683]], "relaxed_in": "r²SCAN", "starting_structure": "a calculated one from the Alexandria database", "slab": {"atoms": 30, "thickness_A": 15.9, "surface_cell": {"a": 2.83, "b": 7.91, "gamma": 79.7}}}, "ground_state": {"method": "r²SCAN", "program": "dft", "energy_above_hull_meV_per_atom": 6, "magnetic_order": "none"}, "notes_on_the_results": {"notes": ["Another cut of this face gives 2.68 J/m²."]}, "run_times": {"this_property": ["The learned potential PET-OMat, first guess at the structure, which DFT may not use (10 atoms): 16 s on 4 vCPUs (AMD EPYC).", "The learned potential PET-OMat, screening and relaxations of candidate slabs, 3 runs (at most 112 atoms): from 50 s (1 face) to 7.9 min (14 faces) on 16 vCPUs, summing to 9.8 min.", "r²SCAN relaxation in a fixed cell, 5 runs (cell with vacuum): from 26 s (20 atoms, 91 k-points, 6 steps) to 2.7 min (60 atoms, 35 k-points, 7 steps) on 16 vCPUs, summing to 6.5 min.", "r²SCAN single point, 10 runs: from 17 s (10 atoms, 1,800 k-points) to 3.4 min (30 atoms, 140 k-points, cell with vacuum) on 16 vCPUs, summing to 12 min.", "Together these used 7.6 vCPU-hours.", "These runs were for 5 cuts of its faces together."]}}